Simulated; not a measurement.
{"material": "amorphous Al₆₅Si₃₅ oxynitride with 50% N", "nominal_atomic_percent": {"Al": 27.78, "N": 28.63, "O": 28.63, "Si": 14.96}, "how_its_cells_were_made": "The learned potential PET-MAD-S 1.6 cooled 6 melts of about 101 atoms (starting temperature 3400 to 4200 K) at 75 to 93 K/ps, with its pressure corrected to DFT's, to 45% of their starting temperature, and then to 300 K in a few ps. VASP, in r²SCAN+rVV10 without spin, then relaxed each glass's atoms and volume at 0 K. Springs kept the hot anions from pairing. So fast a quench leaves more disorder than a real glass has, and the composition may really crystallise or unmix.", "cell": "Number 5 of 6. One cell's values scatter about the glass's.", "atoms_in_the_cell": {"Al": 28, "N": 28, "O": 28, "Si": 14}, "structure": {"method": "A learned potential's quench, last relaxed in r²SCAN+rVV10 by our DFT code.", "cubic_cell_side_angstrom": 10.357, "positions_angstrom": {"Al": [[3.61, 9.65, 0.47], [4.58, 0.4, 8.73], [6.67, 3.93, 9.87], [8.17, 0.22, 6.24], [7.13, 0.69, 3.7], [3.82, 6.86, 1.89], [2.08, 2.24, 9.25], [1.48, 9.86, 8.38], [4.69, 3.57, 8.11], [1.48, 9.16, 2.43], [8.55, 5.72, 6.61], [4.5, 10.02, 3.15], [3.74, 0.06, 5.97], [7.56, 3.3, 4.05], [1.22, 8.79, 5.59], [6.0, 8.83, 0.72], [7.19, 8.51, 3.45], [8.88, 9.31, 0.9], [1.72, 6.65, 7.0], [4.02, 7.68, 9.1], [7.69, 2.82, 6.92], [1.66, 5.44, 9.22], [5.12, 2.42, 4.45], [9.8, 10.27, 3.77], [9.48, 0.72, 8.9], [1.37, 6.47, 3.9], [0.11, 4.14, 2.86], [8.46, 2.03, 1.31]], "N": [[5.5, 1.24, 2.92], [7.6, 8.2, 0.1], [1.61, 2.97, 2.88], [1.06, 4.75, 4.64], [7.83, 8.96, 7.15], [6.88, 9.63, 4.94], [1.39, 2.67, 5.86], [3.99, 5.02, 1.75], [6.89, 2.15, 5.33], [4.48, 6.55, 3.69], [2.63, 6.78, 8.49], [3.86, 9.22, 4.59], [6.86, 2.61, 0.73], [5.8, 7.0, 8.54], [2.35, 3.93, 9.88], [2.31, 7.22, 5.38], [8.36, 9.74, 2.72], [5.16, 10.08, 7.16], [0.75, 1.41, 8.21], [10.23, 6.09, 2.64], [5.29, 0.21, 0.2], [1.95, 10.17, 6.52], [10.09, 9.34, 8.8], [3.12, 9.62, 9.12], [9.85, 0.49, 5.52], [4.38, 7.93, 0.52], [2.06, 7.3, 2.28], [9.11, 3.96, 6.52]], "O": [[1.68, 1.37, 0.39], [8.75, 4.43, 3.55], [8.66, 6.78, 8.18], [6.5, 3.31, 8.14], [0.59, 0.51, 2.53], [0.98, 5.07, 7.41], [5.96, 4.0, 3.62], [0.24, 7.82, 6.79], [3.04, 9.97, 2.08], [0.54, 6.14, 0.0], [7.52, 6.84, 3.17], [8.25, 1.96, 3.09], [8.97, 0.68, 0.26], [3.8, 2.04, 8.42], [10.02, 2.92, 1.43], [3.72, 3.86, 4.32], [3.82, 1.59, 5.19], [9.19, 6.49, 5.16], [4.47, 4.93, 7.02], [5.76, 8.91, 2.49], [7.54, 5.4, 10.02], [0.59, 8.84, 3.96], [0.15, 8.55, 1.23], [4.11, 2.46, 1.0], [6.87, 5.57, 6.37], [8.29, 1.31, 7.7], [4.93, 4.29, 9.73], [5.17, 7.51, 6.12]], "Si": [[3.95, 7.6, 4.88], [0.63, 6.95, 1.36], [9.27, 8.32, 7.77], [1.02, 1.9, 1.74], [5.52, 1.66, 1.19], [7.32, 6.88, 9.41], [2.13, 3.34, 4.44], [5.56, 6.13, 7.1], [4.6, 4.91, 3.33], [3.74, 3.96, 0.49], [0.41, 4.08, 6.17], [8.83, 6.09, 3.64], [6.25, 9.02, 6.47], [0.83, 1.16, 6.45]]}}, "density": {"method": "The volume that VASP's r²SCAN+rVV10 gave after the learned potential's quench.", "known_error": "It was 4% from the measured density (root mean square) in 45 oxide glasses and dense films.", "g_per_cm3": 2.97}, "thermal_conductivity": {"method": "Calculated by the harmonic theory of Allen and Feldman, in r²SCAN+rVV10 without spin, by our plane-wave PAW DFT code. That relaxed the cell's atoms again at its volume, to 0.003 eV/Å, and found its force constants by perturbation theory, at 500 eV and Γ. They were interpolated to 4×4×4 wavevectors, with the long-ranged forces of the Born charges. A mode's diffusivity sums its couplings to the others by the heat flux, and we gave that sum's delta function a Gaussian's standard deviation of 1.7 meV, which is four spacings of the lower half of the modes. The modes have Bose–Einstein statistics, and the structure is frozen at every temperature. Anharmonicity, the long free paths of sound waves, any electrons' heat and a film's interfaces are left out.", "known_error": "It usually reads low, and it failed its check on films. For about 55 bulk oxide glasses at room temperature, it gave a median 0.8 of the measured value, and 0.65 to 1.1 for eight in ten. About a quarter of those were measured as diffusivities, which we multiplied by our own heat capacities. For 19 oxide and nitride films the median was 0.8 too, but that range was 0.5 to 1.6, and it predicted the changes between one laboratory's films no better than assuming none. In–Zn and In–Ga–Zn oxides read 0.45 to 0.75, and no oxide of Hf or Zr could be checked. Other temperatures are nearly unchecked, and the cold values can be much lower still, as Si₃N₄'s was at 100 K.", "at_300_k_w_per_m_k": 1.35, "along_x_y_and_z_at_300_k_w_per_m_k": [1.26, 1.42, 1.37], "by_temperature_w_per_m_k": {"100 K": 0.511, "150 K": 0.815, "200 K": 1.05, "250 K": 1.22, "300 K": 1.35, "400 K": 1.52, "500 K": 1.62, "600 K": 1.68}}, "dielectric_response": {"method": "Perturbation theory in r²SCAN+rVV10 by our DFT code, on a shifted 2×2×2 mesh, with the ions' part from the harmonic modes at Γ. One soft mode can dominate that part in a cell.", "known_error": "These weren't themselves checked against measurements. In 356 oxide cells both constants were a median 2% above those of a method in VASP, whose static constant erred by about 25% against measured oxides. That one was 1.6 to 1.8 times too high for five of nine films with much La or Zr, and only 0.4 to 0.6 of the four highest measured constants, those of Nb₂O₅, SrTa₂O₆, LaLuO₃ and a bismuth borate.", "electronic_dielectric_constant": 3.4, "static_dielectric_constant": 9.07, "mean_born_charges_e": {"Al": 2.67, "N": -2.3, "O": -1.98, "Si": 3.21}}, "run_times": ["r²SCAN+rVV10 relaxation, perturbation theory with a field and Allen–Feldman sums in our DFT code (98 atoms): 377 s on 16 vCPUs (AMD EPYC)."]}